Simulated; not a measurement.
{"formula": "Cs2CuBr2Cl2", "space_group": "Cmce", "property": "relaxed structure and formation energy", "method": {"name": "r²SCAN+U+rVV10 (U = 3 eV on Cu)", "program": "dft", "known_error": "On oxides, oxysalts and halides of mono- and divalent Cu in our tests, each left out of the fit of its elements' energies, it missed measured formation enthalpies by 0.02 eV per atom on average. Its competing phases and elements may have used any of our builds. Put on one zero, their energies agreed within 0.13 meV per atom in nine of ten, but about one magnetic run in fifty ended in another state."}, "notes": ["A learned potential took the relaxation's first steps, and DFT finished it. No distortion of lower symmetry was looked for, except any that an order of spins or orbitals brings, so the crystal may be unstable against one.", "The hull is built from a list of measured and predicted phases of these elements, in the same method. Most of those were relaxed by a learned potential and then loosely by DFT, which in a few left the potential's cell as it was.", "The energies of the metals with a U, and of O₂, F₂ and Cl₂, each have a shift that is fitted to measured formation enthalpies.", "The formation energy is relative to bcc Cs, Cu's fitted energy, solid Br₂ and Cl₂'s fitted energy.", "Our list of phases has no other structure of this formula, so none was compared.", "In our tests on five chlorides and bromides, the gap in r²SCAN with a U was up to 1.5 eV too narrow.", "r²SCAN+U+rVV10 can choose the wrong magnetic order, or give one to a crystal that really has none."], "caution": "Some of these results are doubtful; see the notes after them.", "structure": {"cell": {"a": 16.795, "b": 7.397, "c": 7.398}, "sites": [["Cs", "8d", 0.3641, 0, 0], ["Cu", "4a", 0, 0, 0], ["Br", "8d", 0.1494, 0, 0], ["Cl", "8f", 0, 0.216, 0.216]], "relaxed_in": "r²SCAN+U+rVV10 (U = 3 eV on Cu)", "before_relaxation": {"source": "a calculated one, made by putting other elements into a structure from the Materials Project or the Crystallography Open Database and relaxing it with the learned potential PET-OMat", "space_group": "Cmce", "cell": {"a": 17.227, "b": 7.64, "c": 7.642}, "sites": [["Cs", "8d", 0.366, 0, 0], ["Cu", "4a", 0, 0, 0], ["Br", "8d", 0.1483, 0, 0], ["Cl", "8f", 0, 0.2081, 0.2081]]}}, "values": {"formation_energy_eV_per_atom": -1.544, "energy_above_hull_meV_per_atom": 0, "band_gap_eV": 1.27, "gap_is_direct": false, "least_direct_gap_eV": 1.56, "density_g_per_cm3": 4.05, "volume_Å3_per_atom": 32.82, "magnetic_order": "ferromagnetic", "kind_of_order_is_decided_in_this_method": false, "net_moment_μB_per_formula_unit": 1.0, "dimensions_of_bonding": 3, "is_polar": false, "nearest_neighbours_Å": {"Cu–Cl": 2.26, "Cu–Br": 2.51, "Cs–Cl": 3.49}, "neighbours": {"Cs": "4 Cl at 3.49 Å and 5 Br (1 at 3.60 and 4 at 3.71 Å)", "Cu": "4 Cl (2 at 2.26 and 2 at 2.97 Å) and 2 Br at 2.51 Å [CuCl₄Br₂ octahedron, uneven bonds]", "Br": "1 Cu at 2.51 Å and 5 Cs (1 at 3.60 and 4 at 3.71 Å)", "Cl": "2 Cu at 2.26 and 2.97 Å (180° apart) and 4 Cs at 3.49 Å"}, "lowest_mixture_of_other_formulas": [{"formula": "CsCuCl3", "space_group": "P6_122", "share_of_atoms": 0.476, "formation_energy_eV_per_atom": -1.427, "structure_is_from": "the Materials Project"}, {"formula": "CsBr", "space_group": "Pm-3m", "share_of_atoms": 0.286, "formation_energy_eV_per_atom": -2.06, "structure_is_from": "the Materials Project"}, {"formula": "CsCuBr3", "space_group": "C222_1", "share_of_atoms": 0.238, "formation_energy_eV_per_atom": -1.125, "structure_is_from": "the Materials Project"}], "energy_above_that_mixture_meV_per_atom": -8}, "notes_on_the_results": {"notes": ["Another state ties with parallel spins, which are shown by convention.", "Through its 2 Br and 4 Cl, Cu shares corners with 4 Cu (Cu–Cl–Cu 180°). That count leaves out Cs.", "The magnetic order is undecided, since the lowest states are too close to rank with confidence.", "Occupations of the d shells' natural orbitals, out of 1 for each spin, with U = 3 eV on Cu: Cu, majority 1.00 × 4, 0.99 and minority 1.00 × 3, 0.99, 0.51.", "The electrons with a U may settle in several states, and this is the lowest that a search found in this cell.", "The band gap runs from the top of the valence bands at a point near k = (0.67, 0, 0) in the majority spin to the bottom of the conduction bands at a point near k = (0, 0.57, 0) in the other. The least direct gap within one spin lies at a point near k = (0, 0.5, 0). Here k is in the reciprocal axes of the conventional cell."]}, "run_times": {"relaxation_and_ground_state": ["The learned potential PET-MAD, first guess at the structure, which DFT may not use (14 atoms): 13 s on 4 vCPUs (AMD EPYC).", "r²SCAN+U+rVV10 single point, 8 runs (14 atoms): from 7 s (3×3×3 k-mesh, light settings) to 15 s (3×3×3 k-mesh, spin-polarised) on 4 vCPUs (AMD EPYC), summing to 97 s.", "r²SCAN+U+rVV10 single point, 11 runs (spin-polarised): from 6 s (14 atoms, 3×3×3 k-mesh, light settings) to 36 s (56 atoms, 8 k-points, light settings) on 16 vCPUs, summing to 2.5 min.", "r²SCAN+U+rVV10 search for the lowest filling of the orbitals, 2 runs (14 atoms, 6 k-points, spin-polarised, light settings): 21 s to 2.0 min each on 4 vCPUs (AMD EPYC).", "r²SCAN+U+rVV10 relaxation (14 atoms, 3×3×3 k-mesh, spin-polarised, 5 steps): 19 s on 16 vCPUs (Intel Xeon).", "r²SCAN+U+rVV10 single point with band energies, 4 runs (14 atoms, 96 k-points, spin-polarised): from 12 s (bands at 6 k-points) to 24 s (bands at 47 k-points) on 16 vCPUs, summing to 68 s.", "Together these used 79 vCPU-minutes."]}}